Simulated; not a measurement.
{"formula": "Cd2SnSiP4", "space_group": "I-4", "property": "point defect", "of": {"defect": "Sn on Cd's site", "site": ["Cd", "2a", 0, 0, 0]}, "method": {"name": "HSE06 supercell at one k-point, with the atoms held where r²SCAN left them after a search in PBEsol, and corrected for its size", "program": "VASP 6.6.1, with our DFT code for the band gap and the permittivities, and pydefect 0.10.1 for the correction", "known_error": "This sort of defect wasn't checked systematically, but donors' levels deeper than 0.1 eV were 0.3 eV from measured ones on average, and anion vacancies' 0.5 eV."}, "notes": ["VASP then ran HSE06 on six of the defect's structures and on the perfect cell, with the atoms held. Those are the states that were stable in r²SCAN or might become so, and the hybrid hasn't tested any other charge. The valence-band top is the perfect cell's highest level, moved by r²SCAN's step from its k-point to the true top, and the gap of 2.0 eV is HSE06's by our DFT code. These values leave out spin–orbit coupling, which hardly changes the ground state's gap.", "Only the nearest neighbours are listed, so longer bonds may be left out.", "The remaining notes are on the crystal's structure and ground state.", "The gap in r²SCAN is typically 20 to 30% too narrow, by our tests."], "caution": "Some of these results are doubtful; see the notes after them.", "values": {"host_band_gap_eV": 1.95, "stable_charges": [2, 1, 0], "transition_levels": [{"charges": "+2/+1", "above_valence_band_eV": 1.39, "below_conduction_band_eV": 0.56}, {"charges": "+1/0", "above_valence_band_eV": 1.57, "below_conduction_band_eV": 0.38}]}, "structure": {"cell": {"a": 5.81, "c": 11.054}, "sites": [["Cd", "2a", 0, 0, 0], ["Cd", "2c", 0, 0.5, 0.25], ["Sn", "2b", 0, 0, 0.5], ["Si", "2d", 0, 0.5, 0.75], ["P", "8g", 0.2231, 0.2709, 0.6338]], "relaxed_in": "r²SCAN", "starting_structure": "a calculated one, made by putting other elements into a structure from the Materials Project or the Crystallography Open Database and relaxing it with the learned potential PET-OMat"}, "ground_state": {"method": "r²SCAN", "program": "our DFT code", "energy_above_hull_meV_per_atom": 4, "magnetic_order": "none"}, "notes_on_the_results": {"notes": ["Charges from +2 to −4 were calculated, in a supercell of 48 atoms whose images lie 10.7 Å apart. There, at one mean-value k-point, away from Γ, VASP relaxed 25 defect structures with PBEsol, and then, with r²SCAN, the best at each charge that the defect held. A relaxation stops, often at its first step in the second functional, once it is predicted to gain under 4 meV more in the first or 8 meV in the second, and that gain is counted. One that runs out of steps may have up to 50 meV left. The size correction (after Kumagai and Oba) uses a static permittivity of 12.7 to 13.0 by axis. Of two sites it is on the one that is lowest at a charge of +2, by 0.14 eV in PBEsol. Its other charges were started only there, and on another site its levels may differ.", "As the Fermi level rises through the gap, the defect's charge goes from +2 to +1, then 0. (+2/+1) lies 1.39 eV above the valence-band top and 0.56 eV below the conduction-band bottom. (+1/0) lies 1.57 eV above the valence-band top and 0.38 eV below the conduction-band bottom. No negative state was found to be stable in the gap (though the crossing (0/−2) lies only 0.11 eV inside the conduction band).", "Counting from the valence-band top, the study from r²SCAN's energies, in the same gap, has (+2/+1) at 1.18 eV; (+1/0) unsettled at 1.62 eV. That study's energy at a charge of +1 isn't plain r²SCAN's, whose self-interaction tends to spread a carrier. The trapped electron's energy is taken from its orbital, as calculated in the same structure without that carrier. Not all of that study's levels are settled.", "At a charge of +2, it has 4 P at 2.54 Å, where Cd had 4 P at 2.56 Å. At a charge of +1, with one unpaired electron and 71% of the atoms' spin on one Sn and three P, it has 4 P at 2.64 Å, where Cd had 4 P at 2.56 Å. At a charge of 0, it has 4 P at 2.67 to 2.78 Å, where Cd had 4 P at 2.56 Å, and lies 0.5 Å off the site.", "With self-interaction taken out, the study in r²SCAN traps an electron 0.77 eV from the conduction-band bottom, at a charge of +1. Methods can differ by half an eV or more on such a carrier, even on one structure.", "The charge +1 is stable by only 0.09 eV, which is within this method's error, so it may not be stable at all."]}, "run_times": {"this_property": ["Our DFT code, r²SCAN single point (8 atoms, 4×4×4 k-mesh): 9 s on 4 vCPUs (AMD EPYC).", "Our DFT code, HSE06 single point with band energies (8 atoms, 4×4×4 k-mesh, bands at 2 k-points): 47 s on 16 vCPUs (AMD EPYC).", "Our DFT code, r²SCAN single point with band energies (8 atoms, 5×5×5 k-mesh, bands at 4 k-points): 9 s on 4 vCPUs (AMD EPYC).", "Our DFT code, r²SCAN DFPT Γ-point phonons, permittivity and Born charges with their ground state (8 atoms, 75 k-points, 7×7×7 k-mesh for the density and further k-points of its own for the field's response): 45 s on 16 vCPUs (AMD EPYC).", "pydefect, finite-size charge corrections, 40 runs: 2 to 4 s each on 4 vCPUs (AMD EPYC), summing to 1.8 min.", "Its runs, timed or not, include those on the perfect crystal, and the semilocal search for the defect's structures."]}}